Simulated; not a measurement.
{"formula": "CaAg2SiTe4", "space_group": "I-42m", "property": "effective masses", "method": {"name": "r²SCAN+rVV10 without spin–orbit coupling or phonons, as the bare bands' conductivity masses, averaged over each edge's carriers at 300 K", "program": "The DFT code and BoltzTraP2 26.3.1", "known_error": "In our tests against HSE06 with spin–orbit coupling, r²SCAN's mean masses were 8% off for the electrons of 12 semiconductors and 13% off for the holes of nine, which were mostly too light."}, "notes": ["A carrier's mass is the harmonic mean over directions.", "The distance to the next band is the least at one k-point, among the states within 0.1 eV of the edge.", "Spin–orbit coupling on its heavy atoms can change the masses markedly.", "Coordinates of k are in the reciprocal axes of the conventional cell.", "The remaining notes are on the crystal's structure and ground state.", "r²SCAN+rVV10 puts Cu's and Ag's filled d levels too high, so such a compound's gap is typically 0.6 to 1.1 eV too narrow, and can close."], "caution": "Some of these results are doubtful; see the notes after them.", "structure": {"cell": {"a": 6.788, "c": 11.22}, "sites": [["Ag", "4d", 0, 0.5, 0.25], ["Ca", "2a", 0, 0, 0], ["Si", "2b", 0, 0, 0.5], ["Te", "8i", 0.2137, 0.2137, 0.3707]], "relaxed_in": "r²SCAN+rVV10", "starting_structure": "a calculated one from the Alexandria database"}, "values": {"electron_mass_mₑ": 0.92, "electron_masses_by_direction_mₑ": {"in the ab plane": 0.99, "along c": 0.81}, "electron_density_of_states_mass_mₑ": 1.0, "effective_density_of_conduction_states_at_300_K_per_cm3": 2.6e+19, "conduction_bottom_at": "zone-boundary point k = (0, 0, 1)", "distance_to_the_next_conduction_band_eV": 0.46, "hole_mass_mₑ": 0.49, "hole_masses_by_direction_mₑ": {"in the ab plane": 0.56, "along c": 0.39}, "hole_density_of_states_mass_mₑ": 0.75, "effective_density_of_valence_states_at_300_K_per_cm3": 1.6e+19, "valence_top_at": "zone-boundary point k = (0.5, 0.5, 0)", "distance_to_the_next_valence_band_eV": 0.39}, "ground_state": {"method": "r²SCAN+rVV10", "program": "dft", "energy_above_hull_meV_per_atom": 83, "magnetic_order": "none"}, "notes_on_the_results": {"notes": ["HSE06 puts the conduction bottom at Γ, so the electrons' masses may differ from these."]}, "run_times": {"this_property": ["r²SCAN+rVV10 single point with band energies (8 atoms, 32 k-points, bands at 27 k-points): 20 s on 4 vCPUs (AMD EPYC).", "r²SCAN+rVV10 single point with band energies, 5 runs (8 atoms, 32 k-points): from 12 s (bands at 87 k-points) to 30 s (bands at 256 k-points) on 16 vCPUs (AMD EPYC), summing to 1.7 min.", "BoltzTraP2, band interpolation and Boltzmann transport (8 atoms, 4 bands, 496 irreducible k-points): 10 s on 4 vCPUs (Intel Xeon).", "Together these used 29 vCPU-minutes."]}}